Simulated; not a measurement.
{"subject": "A step of wet etching: the Si–Ge bond of SiH₂(OH)–Ge(SiH₃)₃, attacked in water by water, with 3 further water molecules", "context": "The cluster is a free molecule that stands for one site of SiGe, with no lattice to hold it. The etchant is met in rinses and every aqueous bath. Clusters and etchants are crossed systematically, so this needn't be a workable etch, and one step's rate isn't a film's etch rate.", "cluster_smiles": "O[SiH2:1][Ge:2]([SiH3])([SiH3])[SiH3]", "etchant_smiles": "[OH2:3]", "numbered_atoms": "1 is the centre, 2 leaves it, and 3 or an atom like it attacks. Protons on N, O, S and halogens are free to move, so the names are of the starting forms.", "total_charge": 0, "method": {"search": "A learned potential (OrbMol-v2), with a correction for the solvent that we fitted to DFT, searched at random for the complexes, intermediates and saddles, with protons passing directly or by way of the other molecules. It kept only paths on which the named etchant breaks the named bond, though a water may bind the centre too, and which leave the cluster's other bonds whole. So an attack by another of the molecules, on another bond or on a capping group may be faster. Most of that search ran on a quicker network that we taught to copy the potential, which then refined the lowest. All structures are closed shells, so no path by way of radicals, or of the solid's own electrons and holes, was searched.", "structures_and_vibrations": "B3LYP-D4 in PySCF, in a C-PCM continuum of water with SMD's radii (but at least 2 Å for metals), then converged the lowest candidates, followed each saddle downhill to both its ends by relaxations in short steps, and gave the vibrations, by differences of its forces. Its basis is def2-SVP on H to F, and def2-TZVP on heavier atoms without the main groups' f functions, with diffuse functions on N, chalcogens and halogens. Every structure, vibration and energy here is from DFT or beyond. ", "energies": "Final energies are single points by PySCF, in the def2-TZVPD basis with density fitting, in SMD's continuum of water at 25 °C, with SMD18's radii for Br and I and at least 2 Å for each metal. Elements past Kr have def2's scalar-relativistic core potentials, and there is no other relativity, no spin–orbit coupling and no counterpoise correction. The second continuum is C-PCM, with 1.2 times the van der Waals radii (1.32 Å for H, and at least 2.4 Å for metals) and no surface tensions. The values in a vacuum are on the same structures. There most ions with two or more negative charges don't bind their last electrons, which only the basis holds in. CCSD(T) is a composite estimate of its basis limit in a vacuum, with ωB97M-V's solvation energy added: Hartree–Fock in quadruple zeta, MP2's correlation extrapolated from triple and quadruple zeta (both by PySCF), and Psi4's DLPNO-CCSD(T) less its local MP2 in triple zeta, with its normal cut-offs, but for a tight one on pairs and looser ones on triples. The bases are jun-cc-pV(n+d)Z for H, B to F and Al to Cl, cc-pwCVnZ for the d block, and aug-cc-pwCVnZ less its highest diffuse shell for the heavier p block, with core potentials from Cu on. The d block's outer cores and the heavier p block's d shells are correlated, and other cores are frozen. On 14 small reactions of ours, the local approximation was 0.014 eV (0.6% of their mean size) from canonical CCSD(T) on average, and at most 0.04 eV (3%), and bound every complex a little too weakly.", "charges_and_bond_orders": "Charges, Wiberg's bond orders (both in intrinsic atomic orbitals) and frontier levels are ωB97M-V's in SMD. Atoms are numbered by their lines in that point's own structure, and angles are in degrees.", "free_energies": "A free energy adds to each method's energy the zero-point and thermal terms of a rigid rotor and harmonic oscillator, with Grimme's free-rotor entropy for soft modes, at 1 mol/L. Each state is the lowest arrangement that was found for it, with no symmetry number or entropy of conformers, so values are for one bond. Changes of conformer and of hydrogen bonds, the moves of protons away from an intermediate's centre or within the reactants' and products' complexes, and a metal's uptake of water are all taken to be fast.", "barriers_and_rates": "The barrier is the largest rise in free energy along the path, from the separate reactants, their complex, or any intermediate that is reached before that rise's top. B3LYP-D4, with estimated thermal terms, judges which minima off the path are so reached. But where such a minimum seemed deep enough to raise the barrier, and its way in lay within about 30 kJ/mol of that top, ωB97M-V at 25 °C settles it for all methods. Every method's barrier is along the path that is lowest by ωB97M-V, which needn't be its own lowest. Rates are Eyring's, with no tunnelling or recrossing. The continuum is that of pure water at 25 °C at every temperature, which is a rough stand-in for a hot or concentrated bath, and its own entropy is counted in the energy. Bringing molecules together costs a gas's entropy here, so a barrier from the separate reactants probably grows too fast with temperature, by roughly 15 kJ/mol in 100 K, and these rates give no reliable activation energy."}, "known_errors": "These calculations missed their check against measurements, in every method. On 31 measured rates of molecules in water, ωB97M-V's barriers are 13 kJ/mol (17%) off on average, which is over a hundredfold in rate. It orders 49 of 53 clearly different pairs of molecules' rates rightly, but its differences are about as far off as the measured ones are large. Against 19 etch rates of Si, Ge and their compounds, each taken as one site's barrier, it's 27 kJ/mol (30%) off, and orders only 16 of 21 clear pairs rightly, so it doesn't predict selectivities. Its 22 activation energies are 30 kJ/mol (51%) too low on average. No molecule tested an oxidation, fluoride's attack on Si, or any bond of Si or Ge but Si–O, and nothing tested HfO₂, ZrO₂, a low-k film or any III–V compound but AlN. For bonds of Ge, ωB97M-V rightly makes SiGe slower than Si in TMAH, but with a barrier 40 kJ/mol (46%) too high. That of Ge in H₂O₂ is 57 (83%) too high, which wrongly makes it slower than Si there, though it really etches far faster. In our own tests, three new searches in place of the one, with an earlier and less thorough way of following them up, moved 102 barriers by 4 kJ/mol (6%) on average, 13 of them by over 10, and by at most 26. Converging and vibrating the structures again in a triple-zeta basis on every atom moved 21 smaller cases' barriers by 1.2 kJ/mol (1.4%) on average, and by at most 4. The forces leave out the grid's response. Adding it, on a finer grid, moved 34 structures' free energies by 0.3 kJ/mol on average (0.4% of a typical barrier), and by at most 3.", "separate_reactants": {"about": "The zero of every level is the cluster alone at 1 mol/L, and the etchant together with its waters at 13.8 mol/L, which is pure water's 55.3 shared among such clusters, each in the continuum.", "cluster": {"centre": "Si2", "centre's_charge": 0.94, "centre's_neighbours": [{"atoms": "Si2–Ge3", "group": "Ge(Si)(Si)(Si), which leaves", "length_ang": 2.392, "bond_order": 0.93, "charge": -0.36}, {"atoms": "Si2–O1", "group": "OH", "length_ang": 1.667, "bond_order": 0.75, "charge": -0.91, "hydrogen_bonds_accepted": 0, "angle_from_the_leaving_atom": 112}, {"atoms": "Si2–H8", "group": "H", "length_ang": 1.482, "bond_order": 0.93, "charge": -0.15, "angle_from_the_leaving_atom": 111}, {"atoms": "Si2–H9", "group": "H", "length_ang": 1.488, "bond_order": 0.9, "charge": -0.17, "angle_from_the_leaving_atom": 110}], "highest_filled_eV": -9.314, "lowest_empty_eV": 0.685, "imaginary_modes_counted_as_real_per_cm": ["53i"]}, "etchant_with_its_waters": {"molecules": "4 H₂O", "highest_filled_eV": -11.552}}, "mechanism": "associative: the centre takes a new group, and the bond breaks afterwards", "lowest_path_found": [{"point": "the reactants' complex", "molecules": "GeSi₄H₁₂O + 4 H₂O", "free_energy_at_25_C_kJ_per_mol": {"ωB97M-V": 15.2, "PBE0-D3(BJ)": 10.0, "r²SCAN-D4": 11.3, "LC-ωPBE-D3(BJ)": 14.1, "ωB97M-V in C-PCM": 18.0}, "energy_without_thermal_terms_by_ωB97M-V_kJ_per_mol": -36.0, "centre": "Si2", "centre's_charge": 0.93, "centre's_neighbours": [{"atoms": "Si2–Ge3", "group": "Ge(Si)(Si)(Si), which leaves", "length_ang": 2.392, "bond_order": 0.93, "charge": -0.36}, {"atoms": "Si2–O1", "group": "OH", "length_ang": 1.66, "bond_order": 0.76, "charge": -0.9, "hydrogen_bonds_accepted": 1, "angle_from_the_leaving_atom": 112}, {"atoms": "Si2–H12", "group": "H", "length_ang": 1.488, "bond_order": 0.91, "charge": -0.17, "angle_from_the_leaving_atom": 109}, {"atoms": "Si2–H13", "group": "H", "length_ang": 1.484, "bond_order": 0.93, "charge": -0.15, "angle_from_the_leaving_atom": 110}]}, {"point": "saddle 1", "what": "Between the two ends of its descents, Si2–O9 forms.", "unstable_mode_per_cm": "16i", "that_mode_mostly_changes": ["Si2–O9"], "free_energy_at_25_C_kJ_per_mol": {"ωB97M-V": 48.8, "PBE0-D3(BJ)": 50.0, "r²SCAN-D4": 48.0, "LC-ωPBE-D3(BJ)": 52.0, "ωB97M-V in C-PCM": 53.5}, "energy_without_thermal_terms_by_ωB97M-V_kJ_per_mol": 5.4, "centre": "Si2", "centre's_charge": 1.02, "centre's_neighbours": [{"atoms": "Si2–Ge3", "group": "Ge(Si)(Si)(Si), which leaves", "length_ang": 2.476, "bond_order": 0.79, "charge": -0.39}, {"atoms": "Si2–O1", "group": "OH", "length_ang": 1.678, "bond_order": 0.73, "charge": -0.9, "hydrogen_bonds_accepted": 0, "angle_from_the_leaving_atom": 99}, {"atoms": "Si2–O9", "group": "OH₂", "length_ang": 2.128, "bond_order": 0.26, "charge": -0.74, "hydrogen_bonds_accepted": 0, "angle_from_the_leaving_atom": 178}, {"atoms": "Si2–H12", "group": "H", "length_ang": 1.482, "bond_order": 0.88, "charge": -0.19, "angle_from_the_leaving_atom": 97}, {"atoms": "Si2–H13", "group": "H", "length_ang": 1.481, "bond_order": 0.88, "charge": -0.19, "angle_from_the_leaving_atom": 97}], "other_imaginary_modes_counted_as_real_per_cm": ["57i"]}, {"point": "intermediate 1", "what": "an adduct", "molecules": "GeSi₄H₁₄O₂ + 3 H₂O", "free_energy_at_25_C_kJ_per_mol": {"ωB97M-V": 47.6, "PBE0-D3(BJ)": 47.4, "r²SCAN-D4": 45.0, "LC-ωPBE-D3(BJ)": 52.3, "ωB97M-V in C-PCM": 48.3}, "energy_without_thermal_terms_by_ωB97M-V_kJ_per_mol": 0.9, "centre": "Si2", "centre's_charge": 1.02, "centre's_neighbours": [{"atoms": "Si2–Ge3", "group": "Ge(Si)(Si)(Si), which leaves", "length_ang": 2.484, "bond_order": 0.78, "charge": -0.39}, {"atoms": "Si2–O1", "group": "OH", "length_ang": 1.693, "bond_order": 0.7, "charge": -0.87, "hydrogen_bonds_accepted": 1, "angle_from_the_leaving_atom": 98}, {"atoms": "Si2–O9", "group": "OH₂", "length_ang": 2.078, "bond_order": 0.29, "charge": -0.73, "hydrogen_bonds_accepted": 0, "angle_from_the_leaving_atom": 178}, {"atoms": "Si2–H12", "group": "H", "length_ang": 1.481, "bond_order": 0.88, "charge": -0.18, "angle_from_the_leaving_atom": 97}, {"atoms": "Si2–H13", "group": "H", "length_ang": 1.481, "bond_order": 0.88, "charge": -0.19, "angle_from_the_leaving_atom": 96}]}, {"point": "saddle 2", "what": "Between the two ends of its descents, Si2–Ge3 breaks and H26 moves from O8 to O10.", "unstable_mode_per_cm": "116i", "that_mode_mostly_changes": ["O10–H26", "O8–H26"], "free_energy_at_25_C_kJ_per_mol": {"ωB97M-V": 55.1, "PBE0-D3(BJ)": 55.3, "r²SCAN-D4": 49.6, "LC-ωPBE-D3(BJ)": 74.2, "ωB97M-V in C-PCM": 61.1}, "energy_without_thermal_terms_by_ωB97M-V_kJ_per_mol": 17.8, "centre": "Si2", "centre's_charge": 1.31, "centre's_neighbours": [{"atoms": "Si2–Ge3", "group": "Ge(Si)(Si)(Si), which leaves", "length_ang": 3.236, "bond_order": 0.18, "charge": -0.58}, {"atoms": "Si2–O1", "group": "OH", "length_ang": 1.66, "bond_order": 0.72, "charge": -0.88, "hydrogen_bonds_accepted": 1, "angle_from_the_leaving_atom": 82}, {"atoms": "Si2–O8", "group": "OH₂", "length_ang": 1.718, "bond_order": 0.61, "charge": -0.76, "hydrogen_bonds_accepted": 0, "angle_from_the_leaving_atom": 176}, {"atoms": "Si2–H12", "group": "H", "length_ang": 1.469, "bond_order": 0.89, "charge": -0.17, "angle_from_the_leaving_atom": 79}, {"atoms": "Si2–H13", "group": "H", "length_ang": 1.469, "bond_order": 0.88, "charge": -0.18, "angle_from_the_leaving_atom": 74}], "other_changing_bonds": [{"atoms": "O8–H26", "length_ang": 1.114, "bond_order": 0.51}, {"atoms": "O10–H26", "length_ang": 1.327, "bond_order": 0.32}], "other_imaginary_modes_counted_as_real_per_cm": ["98i", "8i"]}, {"point": "intermediate 2", "what": "an intermediate with the bond broken and a new group on the centre", "molecules": "GeSi₃H₉⁻ + SiH₄O₂ + H₃O⁺ + 2 H₂O", "free_energy_at_25_C_kJ_per_mol": {"ωB97M-V": 35.1, "PBE0-D3(BJ)": 31.8, "r²SCAN-D4": 25.4, "LC-ωPBE-D3(BJ)": 52.6, "ωB97M-V in C-PCM": 47.9}, "energy_without_thermal_terms_by_ωB97M-V_kJ_per_mol": -17.2, "centre": "Si2", "centre's_charge": 1.38, "centre's_neighbours": [{"atoms": "Si2–Ge3", "group": "Ge(Si)(Si)(Si), which leaves", "length_ang": 4.213, "bond_order": 0, "charge": -0.63}, {"atoms": "Si2–O1", "group": "OH", "length_ang": 1.652, "bond_order": 0.75, "charge": -0.88, "hydrogen_bonds_accepted": 1, "angle_from_the_leaving_atom": 51}, {"atoms": "Si2–O9", "group": "OH", "length_ang": 1.661, "bond_order": 0.73, "charge": -0.87, "hydrogen_bonds_accepted": 1, "angle_from_the_leaving_atom": 77}, {"atoms": "Si2–H12", "group": "H", "length_ang": 1.478, "bond_order": 0.88, "charge": -0.2, "angle_from_the_leaving_atom": 88}, {"atoms": "Si2–H13", "group": "H", "length_ang": 1.473, "bond_order": 0.9, "charge": -0.18, "angle_from_the_leaving_atom": 154}], "imaginary_modes_counted_as_real_per_cm": ["3i"]}, {"point": "saddle 3", "what": "Between the two ends of its descents, H28 moves from O9 to Ge3.", "unstable_mode_per_cm": "1408i", "that_mode_mostly_changes": ["O9–H28", "Ge3–H28"], "free_energy_at_25_C_kJ_per_mol": {"ωB97M-V": 41.6, "PBE0-D3(BJ)": 37.2, "r²SCAN-D4": 26.9, "LC-ωPBE-D3(BJ)": 54.5, "ωB97M-V in C-PCM": 44.9}, "energy_without_thermal_terms_by_ωB97M-V_kJ_per_mol": 1.4, "centre": "Si2", "centre's_charge": 1.39, "centre's_neighbours": [{"atoms": "Si2–Ge3", "group": "Ge(Si)(Si)(Si), which leaves", "length_ang": 4.868, "bond_order": 0, "charge": -0.43}, {"atoms": "Si2–O1", "group": "OH", "length_ang": 1.655, "bond_order": 0.74, "charge": -0.87, "hydrogen_bonds_accepted": 1, "angle_from_the_leaving_atom": 57}, {"atoms": "Si2–O8", "group": "OH", "length_ang": 1.655, "bond_order": 0.74, "charge": -0.87, "hydrogen_bonds_accepted": 1, "angle_from_the_leaving_atom": 58}, {"atoms": "Si2–H12", "group": "H", "length_ang": 1.478, "bond_order": 0.88, "charge": -0.2, "angle_from_the_leaving_atom": 112}, {"atoms": "Si2–H13", "group": "H", "length_ang": 1.471, "bond_order": 0.9, "charge": -0.18, "angle_from_the_leaving_atom": 134}], "other_changing_bonds": [{"atoms": "Ge3–H28", "length_ang": 1.84, "bond_order": 0.54}, {"atoms": "O9–H28", "length_ang": 1.268, "bond_order": 0.37}]}, {"point": "the products' complex", "molecules": "GeSi₃H₁₀ + SiH₄O₂ + 3 H₂O", "free_energy_at_25_C_kJ_per_mol": {"ωB97M-V": -60.3, "PBE0-D3(BJ)": -42.1, "r²SCAN-D4": -54.9, "LC-ωPBE-D3(BJ)": -51.5, "ωB97M-V in C-PCM": -55.6}, "energy_without_thermal_terms_by_ωB97M-V_kJ_per_mol": -103.3, "centre": "Si2", "centre's_charge": 1.37, "centre's_neighbours": [{"atoms": "Si2–Ge3", "group": "GeH(Si)(Si)(Si), which leaves", "length_ang": 4.535, "bond_order": 0, "charge": -0.13}, {"atoms": "Si2–O1", "group": "OH", "length_ang": 1.642, "bond_order": 0.78, "charge": -0.94, "hydrogen_bonds_accepted": 0}, {"atoms": "Si2–O7", "group": "OH", "length_ang": 1.644, "bond_order": 0.77, "charge": -0.93, "hydrogen_bonds_accepted": 0}, {"atoms": "Si2–H12", "group": "H", "length_ang": 1.477, "bond_order": 0.89, "charge": -0.2}, {"atoms": "Si2–H13", "group": "H", "length_ang": 1.486, "bond_order": 0.86, "charge": -0.22}]}], "barrier": {"at_25_C_kJ_per_mol": {"ωB97M-V": 55.1, "PBE0-D3(BJ)": 55.3, "r²SCAN-D4": 49.6, "LC-ωPBE-D3(BJ)": 74.2, "ωB97M-V in C-PCM": 61.1}, "range_over_the_methods_kJ_per_mol": 24.6, "that_range_as_percent_of_ωB97M-V's_barrier": 45, "by_ωB97M-V_it_runs": "from the separate reactants to saddle 2", "its_parts_by_ωB97M-V_kJ_per_mol": {"energy_in_a_vacuum": 93.2, "the_continuum": -75.3, "zero_point_energy": -2.2, "thermal_enthalpy": -0.3, "minus_T_times_entropy": 39.8}, "the_same_rise_by_the_structures'_B3LYP-D4_kJ_per_mol": 69.2}, "rates": [{"celsius": 25, "barrier_by_ωB97M-V_kJ_per_mol": 55.1, "log10_of_the_rate_per_second_in_pure_water": {"ωB97M-V": 3.1, "PBE0-D3(BJ)": 3.1, "r²SCAN-D4": 4.1, "LC-ωPBE-D3(BJ)": -0.2, "ωB97M-V in C-PCM": 2.1}}, {"celsius": 80, "barrier_by_ωB97M-V_kJ_per_mol": 63.3, "log10_of_the_rate_per_second_in_pure_water": {"ωB97M-V": 3.5, "PBE0-D3(BJ)": 3.5, "r²SCAN-D4": 4.3, "LC-ωPBE-D3(BJ)": 0.7, "ωB97M-V in C-PCM": 2.6}}, {"celsius": 160, "barrier_by_ωB97M-V_kJ_per_mol": 75.3, "log10_of_the_rate_per_second_in_pure_water": {"ωB97M-V": 3.9, "PBE0-D3(BJ)": 3.9, "r²SCAN-D4": 4.5, "LC-ωPBE-D3(BJ)": 1.6, "ωB97M-V in C-PCM": 3.2}}], "another_path": {"mechanism": "direct: no adduct of the new group was found to lie on the path", "points": ["the reactants' complex", {"point": "saddle 4", "what": "Between the two ends of its descents, Si2–O8 forms, Si2–Ge3 breaks and H26 moves from O8 to O10.", "unstable_mode_per_cm": "362i", "that_mode_mostly_changes": ["O8–H26", "O10–H26"], "free_energy_at_25_C_kJ_per_mol": {"ωB97M-V": 63.1, "PBE0-D3(BJ)": 55.8, "r²SCAN-D4": 49.8, "LC-ωPBE-D3(BJ)": 70.0, "ωB97M-V in C-PCM": 68.7}, "energy_without_thermal_terms_by_ωB97M-V_kJ_per_mol": 18.0, "centre": "Si2", "centre's_charge": 1.13, "centre's_neighbours": [{"atoms": "Si2–Ge3", "group": "Ge(Si)(Si)(Si), which leaves", "length_ang": 2.634, "bond_order": 0.61, "charge": -0.44}, {"atoms": "Si2–O1", "group": "OH", "length_ang": 1.698, "bond_order": 0.68, "charge": -0.87, "hydrogen_bonds_accepted": 1, "angle_from_the_leaving_atom": 92}, {"atoms": "Si2–O8", "group": "OH", "length_ang": 1.82, "bond_order": 0.48, "charge": -0.81, "hydrogen_bonds_accepted": 1, "angle_from_the_leaving_atom": 177}, {"atoms": "Si2–H12", "group": "H", "length_ang": 1.483, "bond_order": 0.86, "charge": -0.2, "angle_from_the_leaving_atom": 88}, {"atoms": "Si2–H13", "group": "H", "length_ang": 1.484, "bond_order": 0.85, "charge": -0.21, "angle_from_the_leaving_atom": 88}], "other_changing_bonds": [{"atoms": "O8–H26", "length_ang": 1.29, "bond_order": 0.35}, {"atoms": "O10–H26", "length_ang": 1.142, "bond_order": 0.49}]}, "intermediate 2", "saddle 3", "the products' complex"], "barrier_at_25_C_kJ_per_mol": {"ωB97M-V": 63.1, "PBE0-D3(BJ)": 55.8, "r²SCAN-D4": 49.8, "LC-ωPBE-D3(BJ)": 70.0, "ωB97M-V in C-PCM": 68.7}}, "net_reaction": {"about": "That bond's reaction with the neutral reagent, between separate molecules in the continuum with no explicit water, each at 1 mol/L but for water, which is pure. Against eight measured equilibria, ωB97M-V's net reactions are 28 kJ/mol (109%) too favourable for the four in which HF replaces a borate's OH, and 6 (47%) off on average for the rest.", "smiles": "O + O[SiH2][Ge]([SiH3])([SiH3])[SiH3] >> O[SiH2]O + [SiH3][GeH]([SiH3])[SiH3]", "free_energy_at_25_C_kJ_per_mol": {"ωB97M-V": -89.8, "PBE0-D3(BJ)": -71.8, "r²SCAN-D4": -85.0, "LC-ωPBE-D3(BJ)": -78.0, "CCSD(T)": -85.2, "ωB97M-V in C-PCM": -93.9}, "energy_without_thermal_terms_by_ωB97M-V_kJ_per_mol": -69.9}, "starts_in_the_search": 8494, "doubts": ["Some of these results are doubtful; see the notes after them."], "series": ["SiH₂(OH) bound to a larger piece of Si or SiGe, in which what changes is the group that leaves", "SiH₂(OH)–Ge(SiH₃)₃ with each etchant"], "structures_ang": {"the separate cluster": ["O 2.406 -1.253 -1.678", "Si 2.153 0.007 -0.616", "Ge -0.128 0.139 0.089", "Si -1.524 0.631 -1.789", "Si -0.368 1.852 1.740", "Si -0.785 -1.957 1.033", "H 2.176 -2.151 -1.392", "H 2.548 1.218 -1.373", "H 3.037 -0.130 0.574", "H -1.398 -0.433 -2.819", "H -2.948 0.719 -1.373", "H -1.128 1.928 -2.399", "H 0.483 1.553 2.922", "H -1.783 1.941 2.185", "H 0.037 3.171 1.186", "H -0.593 -3.051 0.045", "H 0.032 -2.262 2.237", "H -2.217 -1.924 1.429"], "the reactants' complex": ["O 1.355 0.163 -1.805", "Si 2.008 1.026 -0.547", "Ge 0.706 0.843 1.451", "Si 1.524 2.416 3.059", "Si -1.589 1.333 0.995", "Si 0.876 -1.347 2.399", "O -1.006 1.085 -2.869", "O -1.659 -2.597 -0.768", "O 0.945 -2.422 -1.490", "O -2.852 -0.897 -2.540", "H 1.221 -0.825 -1.677", "H 3.400 0.578 -0.271", "H 2.042 2.438 -1.001", "H 0.732 2.324 4.313", "H 1.418 3.803 2.535", "H 2.950 2.144 3.383", "H -2.352 1.446 2.267", "H -1.712 2.619 0.260", "H -2.199 0.254 0.179", "H -0.005 -2.304 1.683", "H 2.276 -1.841 2.316", "H 0.473 -1.322 3.830", "H -0.844 1.340 -3.790", "H -0.136 0.759 -2.535", "H -1.765 -2.187 0.104", "H -2.119 -1.982 -1.396", "H 0.005 -2.523 -1.181", "H 1.491 -2.814 -0.791", "H -2.993 -1.328 -3.396", "H -2.190 -0.180 -2.716"], "saddle 1": ["O 0.295 -1.566 -1.720", "Si -0.357 -0.486 -0.613", "Ge 1.423 -0.566 1.108", "Si 1.729 -2.712 2.120", "Si 0.921 0.917 2.917", "Si 3.593 0.090 0.343", "O -3.708 1.374 -1.209", "O -0.995 0.172 -4.535", "O -1.924 -0.471 -2.052", "O -2.528 2.203 1.148", "H 1.164 -1.920 -1.482", "H -0.258 0.963 -0.905", "H -1.467 -0.907 0.273", "H 2.750 -2.705 3.205", "H 2.164 -3.721 1.114", "H 0.456 -3.206 2.717", "H 0.814 2.325 2.440", "H 1.957 0.889 3.988", "H -0.382 0.568 3.550", "H 4.075 -0.817 -0.737", "H 3.567 1.469 -0.221", "H 4.621 0.074 1.422", "H -3.326 1.674 -0.348", "H -4.576 1.005 -0.985", "H -1.582 0.766 -5.029", "H -1.617 -0.212 -2.958", "H -0.159 0.660 -4.464", "H -2.617 0.193 -1.787", "H -1.623 2.497 0.954", "H -2.413 1.450 1.748"], "intermediate 1": ["O -1.238 -0.432 -0.172", "Si 0.212 0.158 -0.815", "Ge 1.688 -0.422 1.098", "Si 1.889 -2.759 1.574", "Si 1.038 0.592 3.166", "Si 3.928 0.327 0.716", "O -2.622 2.743 -1.853", "O -2.492 -1.341 -3.358", "O -0.967 0.700 -2.438", "O -3.386 1.253 0.295", "H -1.142 -0.940 0.648", "H 0.914 -0.656 -1.833", "H 0.467 1.616 -0.765", "H 2.816 -3.045 2.705", "H 2.398 -3.504 0.389", "H 0.567 -3.348 1.930", "H 0.961 2.075 3.031", "H 1.978 0.300 4.284", "H -0.310 0.120 3.591", "H 4.512 -0.312 -0.497", "H 3.974 1.801 0.504", "H 4.836 0.017 1.856", "H -3.014 2.308 -1.054", "H -3.357 2.845 -2.478", "H -2.099 -1.797 -4.119", "H -1.527 -0.040 -2.793", "H -2.570 -2.027 -2.676", "H -1.586 1.466 -2.274", "H -3.239 1.672 1.157", "H -2.629 0.632 0.179"], "saddle 2": ["O -0.478 1.520 0.451", "Si 0.792 0.452 0.471", "Ge -1.075 -1.150 -1.631", "Si 0.788 -2.563 -2.234", "Si -2.352 -2.912 -0.591", "Si -2.154 -1.271 -3.784", "O -1.393 2.603 2.865", "O 1.808 1.210 1.631", "O 3.616 2.807 0.807", "O 0.975 1.891 3.821", "H -1.190 1.233 -0.151", "H 1.648 0.437 -0.723", "H 0.496 -0.847 1.088", "H 1.678 -2.829 -1.059", "H 0.480 -3.916 -2.797", "H 1.678 -1.915 -3.248", "H -1.759 -3.323 0.721", "H -3.749 -2.483 -0.264", "H -2.513 -4.189 -1.357", "H -3.539 -0.706 -3.752", "H -2.307 -2.632 -4.391", "H -1.430 -0.467 -4.818", "H 0.044 2.199 3.605", "H -1.173 2.300 1.955", "H 2.541 1.865 1.322", "H 1.451 1.490 2.649", "H 4.425 2.760 1.342", "H -1.525 3.561 2.791", "H 0.883 1.140 4.430", "H 3.335 3.736 0.851"], "intermediate 2": ["O 1.540 -1.803 -0.030", "Si 2.756 -0.901 -0.691", "Ge -0.801 0.423 1.139", "Si -2.877 1.062 2.176", "Si 0.629 0.953 3.003", "Si -0.433 2.488 -0.047", "O -0.056 -3.559 -1.399", "O -0.196 -0.088 -3.180", "O 2.169 0.224 -1.763", "O -1.504 -1.466 -1.509", "H 0.788 -1.318 0.391", "H 3.512 -0.184 0.358", "H 3.574 -1.857 -1.456", "H -2.880 2.380 2.884", "H -3.991 1.141 1.182", "H -3.323 0.064 3.196", "H 2.072 0.933 2.614", "H 0.500 -0.042 4.111", "H 0.407 2.288 3.641", "H -1.313 2.615 -1.250", "H -0.618 3.762 0.716", "H 0.965 2.571 -0.585", "H 0.648 -3.121 -0.864", "H -0.397 -4.283 -0.848", "H -0.568 0.803 -3.285", "H 2.042 1.136 -1.446", "H -1.006 -0.883 -2.219", "H 0.676 0.042 -2.737", "H -1.318 -1.013 -0.628", "H -0.998 -2.368 -1.472"], "saddle 3": ["O -0.454 -0.051 2.705", "Si -1.963 -0.712 2.548", "Ge 0.692 0.744 -1.264", "Si -1.559 1.062 -2.037", "Si 0.932 2.590 0.254", "Si 1.923 1.577 -3.155", "O 1.892 -1.497 2.397", "O -2.272 -1.244 1.011", "O 1.483 -2.057 -0.175", "O -0.850 -3.339 -0.115", "H -0.295 0.851 2.373", "H -2.979 0.292 2.930", "H -1.953 -1.920 3.387", "H -1.880 0.185 -3.200", "H -2.565 0.719 -0.982", "H -1.883 2.458 -2.451", "H 0.097 2.415 1.485", "H 2.335 2.738 0.737", "H 0.531 3.913 -0.306", "H 1.498 2.931 -3.617", "H 3.382 1.675 -2.859", "H 1.793 0.672 -4.335", "H 2.652 -0.913 2.542", "H 1.100 -0.943 2.580", "H -1.432 -2.631 0.243", "H -2.492 -0.593 0.321", "H 1.686 -1.876 0.792", "H 1.162 -0.920 -0.634", "H -1.207 -3.546 -0.993", "H 0.626 -2.580 -0.182"], "the products' complex": ["O 2.157 1.082 0.929", "Si 3.028 0.712 -0.413", "Ge -1.008 -0.939 0.832", "Si -1.211 0.100 2.974", "Si 0.654 -2.653 0.890", "Si -3.104 -1.891 0.181", "O 2.422 -0.531 -1.303", "O 0.149 -0.147 -2.773", "O 0.160 2.840 0.574", "O -0.305 2.520 -2.097", "H -0.639 0.136 -0.204", "H 4.349 0.243 0.052", "H 3.132 1.925 -1.264", "H -2.206 1.204 2.932", "H -1.667 -0.900 3.976", "H 0.091 0.653 3.425", "H 1.939 -2.162 1.446", "H 0.161 -3.751 1.766", "H 0.890 -3.218 -0.463", "H -3.511 -2.948 1.144", "H -3.004 -2.504 -1.170", "H -4.170 -0.854 0.145", "H 0.475 3.750 0.684", "H 1.600 -0.399 -1.835", "H 0.215 -0.369 -3.716", "H -0.569 -0.703 -2.427", "H 1.409 1.734 0.832", "H -0.049 2.754 -0.391", "H -0.178 1.580 -2.363", "H -1.212 2.735 -2.365"], "saddle 4": ["O -0.309 1.794 -0.020", "Si 1.005 0.726 -0.154", "Ge -0.384 -0.908 -1.683", "Si 0.913 -2.823 -2.321", "Si -2.339 -1.934 -0.743", "Si -1.204 -0.141 -3.804", "O -1.185 2.585 2.465", "O 1.996 1.774 0.955", "O 1.117 -0.612 3.929", "O 1.229 1.943 3.254", "H -1.077 1.562 -0.563", "H 1.964 0.891 -1.273", "H 1.149 -0.397 0.806", "H 0.176 -3.814 -3.159", "H 2.123 -2.432 -3.102", "H 1.409 -3.571 -1.128", "H -3.397 -0.922 -0.448", "H -2.984 -2.970 -1.603", "H -2.033 -2.605 0.555", "H -1.858 -1.187 -4.645", "H -0.107 0.435 -4.637", "H -2.213 0.947 -3.635", "H 0.272 2.232 3.113", "H -1.387 3.534 2.471", "H 2.218 2.657 0.618", "H 1.629 1.883 2.187", "H 1.119 -1.065 3.068", "H -0.946 2.371 1.530", "H 1.197 0.993 3.583", "H 1.907 -0.945 4.384"]}, "notes_on_the_results": {"doubts": ["For saddle 1: the surface is so flat that the vibrations don't confirm it as a saddle."]}, "run_times": ["search by a learned potential (OrbMol-v2) plus a model of solvation (30 atoms): 705 s on 32 vCPUs (AMD EPYC).", "convergence of saddles, with the descents to their ends, by B3LYP-D4 in C-PCM water, in PySCF, 7 runs (30 atoms): 604 to 2,580 s each on 16 vCPUs (AMD EPYC, Intel Xeon).", "relaxation of the lowest candidates by B3LYP-D4 in C-PCM water, in PySCF, 4 runs (30 atoms): 486 to 846 s each on 16 vCPUs (AMD EPYC).", "vibrations by B3LYP-D4 in C-PCM water, in PySCF, 8 runs (30 atoms): 573 to 926 s each on 32 vCPUs (AMD EPYC, Intel Xeon).", "search by a learned potential (OrbMol-v2) plus a model of solvation, 3 runs (12 to 18 atoms): 23 to 287 s each on 16 vCPUs (AMD EPYC, Intel Xeon).", "relaxation of the lowest candidates by B3LYP-D4 in C-PCM water, in PySCF (18 atoms): 195 s on 8 vCPUs (AMD EPYC).", "vibrations by B3LYP-D4 in C-PCM water, in PySCF, 2 runs (14 to 18 atoms): 105 to 264 s each on 16 vCPUs (AMD EPYC).", "relaxation of the lowest candidates by B3LYP-D4 in C-PCM water, in PySCF, 4 runs (3 to 14 atoms): 17 to 133 s each on 4 vCPUs (AMD EPYC).", "vibrations by B3LYP-D4 in C-PCM water, in PySCF, 3 runs (3 to 12 atoms): 7 to 235 s each on 4 vCPUs (AMD EPYC, Intel Xeon).", "search by a learned potential (OrbMol-v2) plus a model of solvation, 2 runs (3 to 7 atoms): 10 to 135 s each on 4 vCPUs (AMD EPYC).", "def2-TZVPD single points in PySCF, in four functionals in SMD water, and in ωB97M-V also in C-PCM and a vacuum, 8 runs (30 atoms): 496 to 625 s each on 8 vCPUs (AMD EPYC).", "def2-TZVPD single points in PySCF, in four functionals in SMD water, and in ωB97M-V also in C-PCM and a vacuum, 5 runs (3 to 18 atoms): 18 to 252 s each on 4 vCPUs (AMD EPYC, Intel Xeon)."]}